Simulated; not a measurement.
{"formula": "K2NaUCl6", "space_group": "P2_1/c", "property": "orbital make-up of the electronic states", "method": {"name": "r²SCAN+U (U = 1 eV on uranium), with Löwdin's projections of the states", "program": "dft", "known_error": "We haven't tested it with a U on an f shell, and without a U another choice of orbitals often changes a share by 10 to 60% of itself, and typically moves a centre by 0.1 eV, or by 0.3 for an early metal's d and 0.7 for a metal's p."}, "notes": ["The DFT code projects the states on free atoms' orbitals, made orthogonal by Löwdin's method, and our own script averages over energy, so counts and shares are approximate.", "A shell's centre is the mean energy of the middle 80% of its filled states, over all its element's atoms, and its marks are the means around their 10% and 90% points. Its count includes its share of the bonds, so a formally empty shell has one too.", "Energies are from the valence-band top, and states are counted down to −12 eV, or −17 for K 3p, U 6d and Cl 3p. A shell may have gaps between its marks, so its centre is a mean and needn't be a level. Weight in a distant band can pull a mark far out, and the centre too.", "The U lowers the filled states of the shell that it acts on and raises the empty ones, so these figures depend on its size.", "In reality the 5f states of U are much changed by spin–orbit coupling and by correlation, which are left out, so their figures are only a rough guide.", "The shares of the highest filled and the lowest empty state are means over any states that are degenerate with them. Those within 0.3 eV can differ, since a flatter band nearby can outweigh that state.", "The rest of the states lies in shells that aren't named, such as most elements' outer s, or in no orbital, as between the atoms. Most metals' empty p shells aren't projected on, so their neighbours' counts and shares take in part of that weight.", "The d shell of U is wide enough to take in part of the neighbours' states, so its weight in the filled states can be too high.", "The remaining notes are on the crystal's structure and ground state.", "The ground state's moments on uranium are the spins alone, without the orbital moments that spin–orbit coupling brings. The real moments on uranium, and their order, may be quite different, or they may vanish.", "In our tests on UO₂, CeO₂ and CeF₃, the gap in r²SCAN+U was about 1 to 3 eV too narrow (against the measured gaps in Chen and Kaltsoyannis, J. Phys. Chem. C 126, 11426, 2022; Lukens et al., Chemical Science, 2023; and Itoh et al., Journal of Luminescence, 2009).", "With spin–orbit coupling a gap in r²SCAN+U is usually too narrow, so it needn't be nearer the real one than the gap without.", "r²SCAN+U can choose the wrong magnetic order, or give one to a crystal that really has none."], "caution": "The crystal's structure or ground state is in some doubt; see the notes after the results.", "structure": {"cell": {"a": 7.304, "b": 7.73, "c": 12.662, "beta": 123.8}, "sites": [["K", "4e", 0.2172, 0.0756, 0.7447], ["Na", "2a", 0, 0, 0], ["U", "2d", 0.5, 0, 0.5], ["Cl", "4e", 0.1388, 0.1951, 0.4445], ["Cl", "4e", 0.2489, 0.702, 0.4391], ["Cl", "4e", 0.3655, 0.0387, 0.2496]], "relaxed_in": "r²SCAN+U (U = 1 eV on uranium)", "starting_structure": "a calculated one from the Alexandria database"}, "values": {"filled_shells": {"K 3p": {"electrons_per_atom": 6.0, "centre_eV": -14.3, "lower_mark_eV": -14.3, "upper_mark_eV": -14.2}, "U 6d": {"electrons_per_atom": 1.7, "centre_eV": null, "lower_mark_eV": null, "upper_mark_eV": -4.1}, "U 5f": {"electrons_per_atom": 3.2, "centre_eV": -0.09, "lower_mark_eV": -2.2, "upper_mark_eV": 0.0}, "Cl 3p": {"electrons_per_atom": 5.6, "centre_eV": -4.07, "lower_mark_eV": -4.9, "upper_mark_eV": -3.5}}, "shares_within_0.3_eV_of_the_valence_band_top_percent": {"U 5f": 96, "Cl 3p": 4}, "shares_within_0.3_eV_of_the_conduction_band_bottom_percent": {"U 5f": 57, "U 6d": 30, "Cl 3p": 6, "the rest": 7}, "shares_of_the_highest_filled_state_percent": {"U 5f": 95, "Cl 3p": 5}, "shares_of_the_lowest_empty_state_percent": {"U 5f": 90, "Cl 3p": 3, "the rest": 7}, "other_spins_edge_below_the_valence_band_top_eV": 3.37, "other_spins_edge_above_the_conduction_band_bottom_eV": 0.25, "top_and_bottom_have_opposite_spins": false}, "ground_state": {"method": "r²SCAN+U", "program": "dft", "energy_above_hull_meV_per_atom": 27, "magnetic_order": "ferromagnetic", "kind_of_order_is_decided_in_this_method": false}, "notes_on_the_results": {"notes": ["Part of U 6d lies far down, among the s bands, which pull its lower mark down to −16.3 eV, and can pull its centre too, which comes out at −6.71 eV, so neither is given as a value.", "The highest energy at which K 3p holds most of the states is −14.20 eV, and the next band begins 8.80 eV above that.", "The remaining notes are on the crystal's structure and ground state.", "The magnetic order is undecided, since the lowest states are too close to rank with confidence. The spins lie 7.3 Å or more apart and hardly couple, so they would be paramagnetic at all but the lowest temperatures.", "The electrons with a U may settle in several states, and this is the lowest that a search found in this cell."]}, "run_times": {"this_property": ["r²SCAN+U single point with density of states (20 atoms, 48 k-points, 336-point k-mesh for the density of states, spin-polarised): 4.3 min on 16 vCPUs (Intel Xeon)."]}}